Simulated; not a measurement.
{"formula": "LaFe2Ga3", "space_group": "Cmcm", "property": "plasma frequency and Fermi velocity", "method": {"name": "r²SCAN", "program": "The DFT code and BoltzTraP2 26.3.1", "known_error": "In our tests on 28 metals, its plasma frequencies missed the measured ones by 13% in the median and were mostly too high, most of all in the magnets Fe and FeSn, at 1.7 and 2.6 times the measured."}, "notes": ["BoltzTraP2 interpolated the bands from 425 irreducible k-points. The sums over the Fermi surface are at 300 K, without spin–orbit coupling. The plasma frequency is Drude's, unscreened. All electrons are taken to have one mean free path λ, which isn't calculated. Correlations that make electrons heavier are left out.", "These are the figures of the magnetic order that is given, and can change much with that order.", "The remaining notes are on the crystal's structure and ground state.", "r²SCAN puts the magnetic metals Cr, Fe and Co too low in energy beside many of their compounds, so one that has been made can seem unstable, most of all where that element is among its competing phases.", "r²SCAN can give a metal moments that are too large, or that the real one lacks, and can choose the wrong order."], "structure": {"cell": {"a": 10.18, "b": 8.16, "c": 5.128}, "sites": [["La", "4c", 0, 0.1774, 0.25], ["Fe", "8e", 0.2934, 0, 0], ["Ga", "4c", 0, 0.5662, 0.25], ["Ga", "8g", 0.1932, 0.7759, 0.25]], "relaxed_in": "r²SCAN", "starting_structure": "a calculated one from the Alexandria database"}, "values": {"plasma_frequency_eV": 2.22, "rms_fermi_velocity_1e5_m_per_s": 2.66, "resistivity_times_mean_free_path_1e-16_ohm_m2": 28.3, "lowest_plasma_frequency_eV": 2.11, "highest_plasma_frequency_eV": 2.35, "resistivity_times_mean_free_path_along_best_axis_1e-16_ohm_m2": 24.5, "resistivity_times_mean_free_path_along_worst_axis_1e-16_ohm_m2": 33.3}, "ground_state": {"method": "r²SCAN", "program": "dft", "energy_above_hull_meV_per_atom": 114, "magnetic_order": "antiferromagnetic"}, "notes_on_the_results": {"notes": ["The plasma frequency is 2.35 eV along a, 2.20 along c and 2.11 along b, with a root mean square of 2.22. On their own k-mesh, these sums have 0.47 states per eV and atom at the Fermi level.", "The resistivity times λ is 24.5 × 10⁻¹⁶ Ω m² along a, 28.5 along c and 33.3 along b, with a harmonic mean of 28.3."]}, "run_times": {"this_property": ["r²SCAN single point with band energies, 5 runs (12 atoms, 448 k-points, spin-polarised): from 37 s (bands at 75 k-points) to 2.5 min (bands at 320 k-points) on 16 vCPUs (Intel Xeon), summing to 7.7 min.", "BoltzTraP2, band interpolation and Boltzmann transport, 3 runs (12 atoms): from 4 s (10 bands, 75 irreducible k-points) to 5 s (10 bands, 425 irreducible k-points) on 4 vCPUs, summing to 13 s.", "Together these used 2.1 vCPU-hours."]}}